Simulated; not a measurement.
{"formula": "Ba2LaTeO6", "space_group": "C2/m", "property": "a calculation that gave no result", "of": {"calculation": "magnetocrystalline anisotropy", "settings": {"functional": "r2SCAN", "self-consistent": false}}, "method": {"name": "magnetocrystalline anisotropy, for the crystal as relaxed in r²SCAN", "program": "dft"}, "notes": ["The remaining notes are on the crystal's structure and ground state.", "Without a U, r²SCAN can turn an insulating oxide or halide with moments into a metal.", "r²SCAN can give a metal moments that are too large, or that the real one lacks, and can choose the wrong order."], "caution": "The crystal's structure or ground state is in some doubt; see the notes after the results.", "structure": {"cell": {"a": 10.652, "b": 6.162, "c": 6.232, "beta": 125.16}, "sites": [["Ba", "4i", 0.2478, 0, 0.7404], ["La", "2a", 0, 0, 0], ["Te", "2d", 0, 0.5, 0.5], ["O", "4i", 0.2687, 0, 0.1954], ["O", "8j", 0.0405, 0.2645, 0.31]], "relaxed_in": "r²SCAN", "starting_structure": "a calculated one from the Alexandria database"}, "ground_state": {"method": "r²SCAN", "program": "dft", "energy_above_hull_meV_per_atom": 136, "magnetic_order": "ferromagnetic", "kind_of_order_is_decided_in_this_method": false}, "notes_on_the_results": {"notes": ["The anisotropy is not settled, since the spins' response to spin–orbit coupling could not be solved.", "The remaining notes are on the crystal's structure and ground state.", "The magnetic order is undecided, since no order with opposed spins was tried.", "By the formula's charges, its Te has a partly filled s shell, so in the real crystal those ions may split into two valences, and have no moments. In our tests the lowest forms of BaBiO₃, SrBiO₃ and BiO₂ had two Bi sites and no moments."]}, "run_times": {"this_calculation": ["r²SCAN single point with force-theorem magnetic anisotropy, stopped by an error (10 atoms, 6×6×6 k-mesh, spin-polarised): 50 s on 16 vCPUs (Intel Xeon)."]}}